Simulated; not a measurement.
{"formula": "Ba6SbB3S12", "space_group": "P2_1/c", "property": "relaxed structure and ground state", "method": {"name": "AM05", "program": "VASP 6.6.1", "in_general": "The crystal is relaxed with density functional theory in VASP, a plane-wave PAW code, using AM05, a GGA functional, with spin. DFT starts from a learned potential's guess (PET-MAD or PET-OMat) where that lies near the starting structure, and from the starting structure too where the guess goes far. A few collinear magnetic orders are tried wherever a moment survives, and the relaxation keeps the starting symmetry unless such an order lowers it. All this is at 0 K, for perfectly ordered crystals, without zero-point energy, spin–orbit coupling, a Hubbard U or long-range dispersion forces. VASP gives the energies, forces and stresses, and our own optimiser moves the atoms and the cell, with the stress corrected for the finite cutoff."}, "structure": {"cell": {"a": 12.859, "b": 21.016, "c": 8.391, "beta": 101.78}, "sites": [["Ba", "4e", 0.0137, 0.1584, 0.3677], ["Ba", "4e", 0.1097, 0.6317, 0.6653], ["Ba", "4e", 0.2646, 0.0825, 0.0608], ["Ba", "4e", 0.269, 0.0127, 0.5558], ["Ba", "4e", 0.3661, 0.6382, 0.409], ["Ba", "4e", 0.4855, 0.6662, 0.9735], ["Sb", "4e", 0.2615, 0.2479, 0.2346], ["B", "4e", 0.0569, 0.0062, 0.7688], ["B", "4e", 0.2363, 0.7202, 0.032], ["B", "4e", 0.4716, 0.5318, 0.7349], ["S", "4e", 0.0796, 0.0185, 0.2445], ["S", "4e", 0.0937, 0.0857, 0.7115], ["S", "4e", 0.1111, 0.2042, 0.0355], ["S", "4e", 0.1334, 0.7368, 0.3974], ["S", "4e", 0.1651, 0.5478, 0.3508], ["S", "4e", 0.2275, 0.6341, 0.0364], ["S", "4e", 0.2642, 0.1531, 0.4164], ["S", "4e", 0.336, 0.5562, 0.7353], ["S", "4e", 0.348, 0.7411, 0.6635], ["S", "4e", 0.409, 0.2057, 0.1215], ["S", "4e", 0.4351, 0.4096, 0.3124], ["S", "4e", 0.4917, 0.5498, 0.2104]], "relaxed_in": "AM05", "starting_structure": "a measured one from the Crystallography Open Database", "before_relaxation": {"space_group": "P2_1/c", "cell": {"a": 12.925, "b": 21.139, "c": 8.419, "beta": 101.74}, "sites": [["Ba", "4e", 0.0126, 0.159, 0.3737], ["Ba", "4e", 0.1091, 0.6313, 0.6559], ["Ba", "4e", 0.2638, 0.0829, 0.0563], ["Ba", "4e", 0.2687, 0.0124, 0.5466], ["Ba", "4e", 0.3694, 0.6373, 0.403], ["Ba", "4e", 0.4865, 0.667, 0.9672], ["Sb", "4e", 0.2602, 0.2471, 0.2368], ["B", "4e", 0.0562, 0.0051, 0.7679], ["B", "4e", 0.2359, 0.7206, 0.0245], ["B", "4e", 0.4715, 0.5309, 0.734], ["S", "4e", 0.0785, 0.0196, 0.2357], ["S", "4e", 0.0914, 0.0843, 0.7092], ["S", "4e", 0.1116, 0.2049, 0.0375], ["S", "4e", 0.1332, 0.7378, 0.3924], ["S", "4e", 0.1647, 0.5492, 0.3426], ["S", "4e", 0.2311, 0.6351, 0.0287], ["S", "4e", 0.2633, 0.1532, 0.4149], ["S", "4e", 0.3364, 0.5559, 0.7263], ["S", "4e", 0.3461, 0.7396, 0.6566], ["S", "4e", 0.4083, 0.2063, 0.1268], ["S", "4e", 0.4335, 0.4127, 0.3144], ["S", "4e", 0.4939, 0.5497, 0.2012]]}}, "values": {"volume_Å3_per_atom": 25.23, "density_g_per_cm3": 4.08, "band_gap_eV": 2.45, "least_direct_gap_eV": 2.45, "magnetic_order": "none"}, "measured": ["The calculation began from the structure of COD 4342932 (Li et al., Inorganic Chemistry, 2015, doi:10.1021/acs.inorgchem.5b00189)."], "notes_on_the_results": {"notes": ["Relaxed Ba₆SbB₃S₁₂: space group P2_1/c, 88 atoms in the primitive cell, 25.23 Å³ per atom, 4.08 g/cm³", "Neighbours: Ba1 has 9 S at 3.09 to 3.72 Å. Ba2 has 9 S (8 at 3.15 to 3.37 and 1 at 3.83 Å) [1 more S at 4.47 Å]. Ba3 and Ba6 have 9 S at 3.14 to 3.53 Å. Ba4 has 8 S at 3.13 to 3.32 Å. Ba5 has 9 S at 3.08 to 3.62 Å. Sb has 3 S (1 at 2.45, 1 at 2.46 and 1 at 2.50 Å) [SbS₃ trigonal pyramid]. B1, B2 and B3 have 3 S at 1.80 to 1.83 Å. S1, S2, S11 and S12 have 1 B at 1.81 to 1.83 Å and 4 Ba at 3.14 to 3.39 Å. S3, S7 and S10 have 1 Sb at 2.45 to 2.50 Å and 4 Ba at 3.17 to 3.49 Å. S4, S5, S6 and S8 have 1 B at 1.80 to 1.82 Å and 5 Ba at 3.09 to 3.72 Å. S9 has 1 B at 1.82 Å and 5 Ba (4 at 3.08 to 3.26 and 1 at 3.83 Å). The shortest Ba–B distance is 3.45 Å and Ba–Sb 3.77 Å.", "Elemental S couldn't be calculated in AM05, so there is no formation energy.", "Magnetism: no moments survive from a start with parallel spins.", "Band gap (AM05): 2.45 eV, direct, at a point near k = (0.18, 0, −0.16). The valence bands are as high at a point near k = (0.22, 0, −0.33), to within 0.01 eV. Here k is in the reciprocal axes of the conventional cell."]}, "run_times": {"this_calculation": ["The learned potential PET-MAD, first guess at the structure, which DFT may not use (88 atoms): 20 s on 4 vCPUs (AMD EPYC).", "VASP, AM05 single point, 2 runs (88 atoms): 20 min (4 k-points, spin-polarised, light settings) and 37 min (12 k-points) on 32 vCPUs (AMD EPYC).", "The learned potential PET-OMat, finite-difference Hessian to precondition DFT's relaxation (88 atoms): 60 s on 4 vCPUs (AMD EPYC).", "VASP, AM05 relaxation (88 atoms, 4 k-points, 4 steps): 65 min on 32 vCPUs (AMD EPYC).", "VASP, AM05 single point with band energies, unfinished (88 atoms, 6 k-points): 6.7 h on 32 vCPUs (AMD EPYC).", "VASP, AM05 single point with band energies (88 atoms, 12 k-points, bands at 112 k-points): 8.4 h on 32 vCPUs (AMD EPYC).", "Together these used 548 vCPU-hours."]}}